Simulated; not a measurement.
{"formula": "KZnScCl6", "space_group": "P-31c", "property": "electric field gradients and quadrupole couplings", "method": {"name": "r²SCAN+rVV10", "program": "dft", "known_error": "In our tests on 74 crystals, 83 quadrupole couplings of various elements lay typically 10% from the measured ones, and within 25% four times in five, though small ones can be far off."}, "notes": ["The gradients are for atoms at rest. Vzz is the tensor's principal value of largest size. A coupling is the size of eQVzz/h, for the isotope's tabulated quadrupole moment Q (Stone, IAEA, INDC(NDS)-0833, 2021).", "The remaining notes are on the crystal's structure and ground state.", "The gap of a halide in r²SCAN+rVV10 is typically 25 to 35% too narrow, by our tests."], "values": {"sites": {"K": {"Vzz_1e21_V_per_m2": -0.88, "asymmetry": 0.0, "isotope": "39K", "quadrupole_coupling_size_MHz": 1.28, "highest_NQR_line_MHz": 0.639}, "Zn": {"Vzz_1e21_V_per_m2": -0.23, "asymmetry": 0.0, "isotope": "67Zn", "quadrupole_coupling_size_MHz": 0.675, "highest_NQR_line_MHz": 0.202}, "Sc": {"Vzz_1e21_V_per_m2": 0.119, "asymmetry": 0.0, "isotope": "45Sc", "quadrupole_coupling_size_MHz": 0.636, "highest_NQR_line_MHz": 0.136}, "Cl": {"Vzz_1e21_V_per_m2": -6.37, "asymmetry": 0.52, "Vzz_axis": "at 90° to its shortest bond (to Zn)", "isotope": "35Cl", "quadrupole_coupling_size_MHz": 12.6, "highest_NQR_line_MHz": 6.57}}}, "structure": {"cell": {"a": 6.413, "c": 13.47}, "sites": [["K", "2b", 0, 0, 0], ["Zn", "2c", "1/3", "2/3", 0.25], ["Sc", "2d", "2/3", "1/3", 0.25], ["Cl", "12i", 0.0037, 0.3728, 0.1448]], "relaxed_in": "r²SCAN+rVV10", "starting_structure": "a calculated one from the Alexandria database"}, "ground_state": {"method": "r²SCAN+rVV10", "program": "dft", "energy_above_hull_meV_per_atom": 15, "magnetic_order": "none"}, "notes_on_the_results": {"notes": ["By Löwdin's projections, Cl's p orbital along the axis of Vzz holds 1.92 electrons, and the two across it 1.83 each on average. These counts move charge from anions to cations, so they compare only between sites with like neighbours, and to about 0.03 electron. In our tests an imbalance of under 0.2 electron followed the gradient poorly."]}, "run_times": {"this_property": ["r²SCAN+rVV10 single point with electric field gradients (18 atoms, 108 k-points): 10 s on 16 vCPUs (Intel Xeon).", "r²SCAN+rVV10 single point (18 atoms, 108 k-points): 14 s on 16 vCPUs (Intel Xeon).", "Together these used 6.4 vCPU-minutes."]}}